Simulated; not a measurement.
{"formula": "MgFeF5", "space_group": "C2/c", "property": "effective masses", "method": {"name": "r²SCAN+U without spin–orbit coupling or phonons, as the bare bands' conductivity masses, averaged over each edge's carriers at 300 K", "program": "The DFT code and BoltzTraP2 26.3.1"}, "notes": ["A carrier's mass is the harmonic mean over directions.", "The distance to the next band is the least at one k-point, among the states within 0.1 eV of the edge.", "The masses are averaged over magnetic domains.", "The moments are held in their order, which a real crystal may have lost at 300 K. Another order, even of nearly the same energy, can halve or double a heavy mass.", "Values are capped at 50 mₑ. A heavier mass is only rough, and the interpolation's noise can make it far too light.", "These masses can depend strongly on the U, and with the same U two codes differed by a quarter in one of our tests. Real carriers in such a crystal may hop as small polarons, which are left out.", "The remaining notes are on the crystal's structure and ground state.", "In our tests on five chlorides and bromides, the gap in r²SCAN with a U was up to 1.5 eV too narrow. We have tested no fluoride, whose gap may be several eV too narrow.", "r²SCAN+U can choose the wrong magnetic order, or give one to a crystal that really has none."], "caution": "Some of these results are doubtful; see the notes after them.", "structure": {"cell": {"a": 8.471, "b": 6.111, "c": 7.418, "beta": 116.46}, "sites": [["Mg", "4e", 0, 0.4712, 0.25], ["Fe", "4a", 0, 0, 0], ["F", "4e", 0, 0.1227, 0.25], ["F", "8f", 0.0229, 0.304, 0.952], ["F", "8f", 0.2476, 0.0396, 0.6364]], "relaxed_in": "r²SCAN+U (U = 2.5 eV on Fe)", "starting_structure": "a calculated one from the Materials Project"}, "values": {"electron_mass_mₑ": "over 50", "electron_masses_by_direction_mₑ": {"along c": "over 50", "along b": "over 50", "normal to the bc plane": "over 50"}, "electron_density_of_states_mass_mₑ": 50, "effective_density_of_conduction_states_at_300_K_per_cm3": 8.7e+21, "distance_to_the_next_conduction_band_of_its_spin_eV": 0.0, "hole_mass_mₑ": 10, "hole_masses_by_direction_mₑ": {"at 4° from a": 5.8, "along b": 9.8, "at 4° from the normal to the ab plane": "over 50"}, "hole_density_of_states_mass_mₑ": 12, "effective_density_of_valence_states_at_300_K_per_cm3": 1.1e+21, "distance_to_the_next_valence_band_of_its_spin_eV": 0.02}, "ground_state": {"method": "r²SCAN+U", "program": "dft", "energy_above_hull_meV_per_atom": 61, "magnetic_order": "antiferromagnetic"}, "notes_on_the_results": {"notes": ["Electrons: 360 mₑ along c, 640 along b and 2800 normal to the bc plane, with a harmonic mean of 640. Their density-of-states mass, with all bands and valleys, is 49.5 mₑ. At the edge's own wavevector, the next band of its spin lies 0.01 eV higher. Among the states within 0.1 eV of the edge, that vertical distance falls to zero.", "Holes: 5.83 mₑ at 4° from a, 9.84 along b and 73 at 4° from the normal to the ab plane, with a harmonic mean of 10.5. Their density-of-states mass, with all bands and valleys, is 12.3 mₑ. At the edge's own wavevector, the next band of its spin lies 0.10 eV lower. Among the states within 0.1 eV of the edge, that vertical distance falls to about 0.02 eV.", "The magnetic cell is twice as large as the crystal's primitive cell. That folds the bands, so the next band can be the same one, brought from another wavevector."], "on_the_method": {"known_error": "We have no test on magnets or on bands as narrow as its electrons' and holes', whose masses depend strongly on the functional and the U, and whose real carriers often hop as small polarons."}}, "run_times": {"this_property": ["r²SCAN+U single point with band energies, 5 runs (28 atoms, 144 k-points, spin-polarised): from 36 s (bands at 86 k-points) to 2.4 min (bands at 320 k-points) on 16 vCPUs, summing to 7.0 min.", "BoltzTraP2, band interpolation and Boltzmann transport (28 atoms, 18 bands, 332 irreducible k-points): 8 s on 4 vCPUs (AMD EPYC).", "Together these used 1.9 vCPU-hours."]}}